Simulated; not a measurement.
{"formula": "NaCa2TcH6", "space_group": "Fm-3m", "property": "spin–orbit splittings at the band edges", "method": {"name": "r²SCAN with spin–orbit coupling", "program": "dft", "known_error": "In our tests on 11 semiconductors with no atom heavier than tellurium, r²SCAN's split-off energies were typically 5% under the measured ones (in Carrier and Wei, arXiv:cond-mat/0403409), while its gaps are usually too narrow, and its spin splittings have had only one test against measurement (Sakano et al., arXiv:1205.3005)."}, "notes": ["The bands, and so the gap, were made self-consistent with spin–orbit coupling, with no atom moved.", "The crystal has an inversion, which with time reversal keeps every level twofold, so no band's spins are split.", "The remaining notes are on the crystal's structure and ground state.", "The gap in r²SCAN is typically 20 to 30% too narrow, by our tests."], "structure": {"cell": {"a": 7.551}, "sites": [["Na", "4a", 0, 0, 0], ["Ca", "8c", 0.25, 0.25, 0.25], ["Tc", "4b", 0.5, 0.5, 0.5], ["H", "24e", 0.268, 0, 0]], "relaxed_in": "r²SCAN", "starting_structure": "a calculated one from the Open Quantum Materials Database"}, "values": {"r²SCAN_gap_without_the_coupling_eV": 2.17, "r²SCAN_gap_with_the_coupling_eV": 2.14, "valence_top_at": "X", "conduction_bottom_at": "X", "valence_spin_splitting_meV": 0, "valence_spin_splitting_coefficient_α_eV_Å": 0, "conduction_spin_splitting_meV": 0, "conduction_spin_splitting_coefficient_α_eV_Å": 0}, "ground_state": {"method": "r²SCAN", "program": "dft", "energy_above_hull_meV_per_atom": 0, "magnetic_order": "none"}, "notes_on_the_results": {"notes": ["Without the coupling, neither edge is a threefold level that lies clear of the other bands, so no split-off energy is given."]}, "run_times": {"this_property": ["r²SCAN+SOC single point with band energies (10 atoms, 5×5×5 k-mesh, with a search for the band edges over many further k-points): 7 s on 16 vCPUs (Intel Xeon)."]}}